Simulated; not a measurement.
{"series": "Capture at the levels of C_O in β-Ga₂O₃", "what_changes": "the charge", "about": "These values are gathered from the members' own records, and the series may have further members that aren't given here. A pair of members is compared in the methods that have both. The methods disagree on it if two put it in opposite orders, each by more than any stated margin, and it's otherwise too close to tell if one is within that margin. Signs are counted likewise. A percentage is null where the mean size is within the margin. Agreement between methods doesn't show that they're right.", "quantities": [{"quantity": "the level above the valence band, in eV", "methods_and_checks": ["DFT, in supercells of 120 to 224 sites, with the screened hybrid HSE06, r²SCAN with 1/ε∞ of exact exchange (DD-r²SCAN), the middle-range hybrid HISS and plain r²SCAN. Each has its own band edges and its own curves, along the line between the two charges' minima. A small v is a vacancy. HSE06's levels passed their lab check, missing 55 measured ones, mostly in Si, Ge and GaN, by 0.13 eV on average (10% of the gap), while HISS's and r²SCAN's failed it. HSE06's differences within a host missed by 0.14 eV, nearly their own mean size, its only three in oxides were about 0.4 eV too shallow, and no gate oxide or silicon nitride was checked."], "members": [{"member": "(+5/+4)", "note": "It lies on site 3 of O's 3 kinds (3 Ga at a mean 1.87 Å in the crystal). Its own record has further notes. In C_O(+5), C has left its site. In C_O(+4), C has left its site. It's outside the gap in r²SCAN. The search for starts, in HSE06 or r²SCAN, met a state well under its own lowest C_O(+5), at this charge or another, in which the host had rearranged further or another defect had formed. That state wasn't taken as a start.", "HSE06": 0.54, "DD-r²SCAN": 1.37, "HISS": 1.23, "r²SCAN": -0.3}, {"member": "(+1/0)", "note": "It lies on site 3 of O's 3 kinds (3 Ga at a mean 1.87 Å in the crystal). +1 is never the stable charge.", "HSE06": 1.9, "DD-r²SCAN": 2.69, "HISS": 2.56, "r²SCAN": 1.11}, {"member": "(0/-1)", "note": "It lies on site 3 of O's 3 kinds (3 Ga at a mean 1.87 Å in the crystal). Its own record has further notes.", "HSE06": 3.69, "DD-r²SCAN": 4.17, "HISS": 4.26, "r²SCAN": 2.59}], "agreement": {"margin": 0.03, "all methods": {"on_each_member's_sign": {"agree": 2}, "on_each_pair's_order": {"agree": 3, "disagree": 0}}, "DD-r²SCAN against HSE06": {"on_each_member's_sign": {"agree": 3, "disagree": 0}, "on_each_pair's_order": {"agree": 3, "disagree": 0}, "mean_difference": 0.7, "mean_absolute_difference_as_percent_of_the_mean_size": 34.3, "mean_absolute_difference_in_changes_between_members_as_percent_of_their_mean_size": 11.1}, "HISS against HSE06": {"on_each_member's_sign": {"agree": 3, "disagree": 0}, "on_each_pair's_order": {"agree": 3, "disagree": 0}, "mean_difference": 0.64, "mean_absolute_difference_as_percent_of_the_mean_size": 31.3, "mean_absolute_difference_in_changes_between_members_as_percent_of_their_mean_size": 3.8}, "r²SCAN against HSE06": {"on_each_member's_sign": {"agree": 2}, "on_each_pair's_order": {"agree": 3, "disagree": 0}, "mean_difference": -0.91, "mean_absolute_difference_as_percent_of_the_mean_size": 44.5, "mean_absolute_difference_in_changes_between_members_as_percent_of_their_mean_size": 9.8}}}, {"quantity": "the mean of the two charges' relaxation energies, in eV", "methods_and_checks": ["DFT, in supercells of 120 to 224 sites, with the screened hybrid HSE06, r²SCAN with 1/ε∞ of exact exchange (DD-r²SCAN), the middle-range hybrid HISS and plain r²SCAN. Each has its own band edges and its own curves, along the line between the two charges' minima. A small v is a vacancy. These missed their lab check: 20 in HSE06, mostly in GaN, were too large by 0.17 eV on average (53% of their mean), as an offset and not a factor, though changes within a host were good to 28%."], "members": [{"member": "(+5/+4)", "note": "It lies on site 3 of O's 3 kinds (3 Ga at a mean 1.87 Å in the crystal). Its own record has further notes. In C_O(+5), C has left its site. In C_O(+4), C has left its site. r²SCAN's rests on an extended curve.", "HSE06": 1.8, "DD-r²SCAN": 1.94, "HISS": 2.04, "r²SCAN": 1.59}, {"member": "(+1/0)", "note": "It lies on site 3 of O's 3 kinds (3 Ga at a mean 1.87 Å in the crystal). +1 is never the stable charge.", "HSE06": 1.36, "DD-r²SCAN": 1.51, "HISS": 1.57, "r²SCAN": 1.22}, {"member": "(0/-1)", "note": "It lies on site 3 of O's 3 kinds (3 Ga at a mean 1.87 Å in the crystal). Its own record has further notes. HSE06's, DD-r²SCAN's, HISS's and r²SCAN's rest on an extended curve.", "HSE06": 2.2}]}, {"quantity": "the classical barrier to capturing an electron, in eV, where the level is in the gap and the curves give one under 2.5", "methods_and_checks": ["DFT, in supercells of 120 to 224 sites, with the screened hybrid HSE06, r²SCAN with 1/ε∞ of exact exchange (DD-r²SCAN), the middle-range hybrid HISS and plain r²SCAN. Each has its own band edges and its own curves, along the line between the two charges' minima. A small v is a vacancy. These missed their lab check: half of 16 in HSE06 were 0.12 to 2.3 eV where the measured activation energy is under 0.09, so a high one doesn't show that the real capture is slow."], "members": [{"member": "(+5/+4)", "note": "It lies on site 3 of O's 3 kinds (3 Ga at a mean 1.87 Å in the crystal). Its own record has further notes. In C_O(+5), C has left its site. In C_O(+4), C has left its site."}, {"member": "(+1/0)", "note": "It lies on site 3 of O's 3 kinds (3 Ga at a mean 1.87 Å in the crystal). +1 is never the stable charge.", "r²SCAN": 0.05}, {"member": "(0/-1)", "note": "It lies on site 3 of O's 3 kinds (3 Ga at a mean 1.87 Å in the crystal). Its own record has further notes. DD-r²SCAN's and r²SCAN's rest on an extended curve."}]}, {"quantity": "the classical barrier to capturing a hole, in eV, where the level is in the gap and the curves give one under 2.5", "methods_and_checks": ["DFT, in supercells of 120 to 224 sites, with the screened hybrid HSE06, r²SCAN with 1/ε∞ of exact exchange (DD-r²SCAN), the middle-range hybrid HISS and plain r²SCAN. Each has its own band edges and its own curves, along the line between the two charges' minima. A small v is a vacancy. These missed their lab check: half of 16 in HSE06 were 0.12 to 2.3 eV where the measured activation energy is under 0.09, so a high one doesn't show that the real capture is slow."], "members": [{"member": "(+5/+4)", "note": "It lies on site 3 of O's 3 kinds (3 Ga at a mean 1.87 Å in the crystal). Its own record has further notes. In C_O(+5), C has left its site. In C_O(+4), C has left its site.", "DD-r²SCAN": 0.01, "HISS": 0.03}, {"member": "(+1/0)", "note": "It lies on site 3 of O's 3 kinds (3 Ga at a mean 1.87 Å in the crystal). +1 is never the stable charge. HSE06's, DD-r²SCAN's and HISS's rest on an extended curve.", "r²SCAN": 0.0}, {"member": "(0/-1)", "note": "It lies on site 3 of O's 3 kinds (3 Ga at a mean 1.87 Å in the crystal). Its own record has further notes. HSE06's is not found, as the level stops moving."}]}]}